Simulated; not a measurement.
{"kind": "the pinning of a ferroelectric domain wall by a point defect", "material": "AlN", "phase": "wurtzite (P6₃mc), whose non-polar parent has flat hexagonal layers. That phase is assumed, and needn't be the stable one, nor switch in practice", "condition": "a bulk crystal strained across its polar axis, by +4% in both directions, with c relaxed, as in a film", "wall": "180° wall on (10-10), the zigzag inversion boundary IDB*", "defect": "B in place of Al, neutral", "site": "at (0.333, 0.667, 0) of the non-polar parent's cell", "method": "Plane-wave PAW DFT at 0 K, with no applied field and no zero-point energy, in our DFT code, whose builds are named with the runs below. The main method is r²SCAN+rVV10, on whose forces the structures were relaxed. The periodic cell has 216 sites and two walls, and is 25 Å long. Its vectors are held at the clean cell's, midway through a step. The defect repeats every 9.7 Å along the wall, one to 94 Å², and every energy is for that area. One wall was put at 4 places, 2.8 Å apart. At each, the defect began on its own site, wherever the switching had carried that, and its diffusion wasn't searched. Deep in a domain the defect lies 7.5 Å or more from either wall. Each time DFT relaxed it, the learned potential PET-MAD then relaxed 11 shaken copies, and DFT tried the lowest other forms that it found, and those from the wall's other places, if any. A wall's stated distance leaves out any slide or lean of under a fifth of a step. At its lowest place, the host's moves and any empty site count from a clean cell whose wall lies only about there, which can shift them by 0.1 Å or more. A climbing elastic band joins each place to the next. It began on the clean wall's path, and on another too where PET-MAD found a lower one from other orders of the moving rows. The wall was held flat, so that all the rows of atoms in one plane reverse together, and PET-MAD proposed the band's steps. A wall that moves row by row meets lower barriers. The values in r²SCAN, PBEsol, LDA and HSE06 are single points on the main method's structures, stretched to each one's own lattice, which tend to agree better than separate relaxations would. Our DFT code's energies are on a shifted 2×2×1 k-mesh, at a cutoff of 540 eV (510 in HSE06). Its search for lower electronic states was on for each of those points, which were closed shells, without spin.", "numerical_checks": "For 55 cases in AlN, GaN and ZnO, a cell of 1.5 or 2 times the area, with longer columns, changed 54 bindings by 0.012 eV on average (7% of their mean size, and 0.15 eV at most, though some under 0.04 eV rose by half or more), and one by 0.22 eV, or 46% (GaN's N vacancy with a charge of +3, which took another form in the wider cell). But the barrier through the defect, less the clean wall's, fell in 46 of the 47 that have one, on average by about 100% of its mean size, and in nine enough to change its sign. For three defects in PbTiO₃, at 2.25 times the area, those two changes were 27% and 87%. For six at HfO₂'s Pbca wall, at twice the area, they were 7% and 104%, and for a charged vacancy the second changed sign. At another of HfO₂'s (010) walls three bindings fell by 8 to 38%, most for a charged vacancy that had held the wall partway through a step. So barriers, and such bindings, hold only for the cell that is named. Other walls of fluorites, and the niobates, hadn't been compared so. In 16 cases VASP's bindings on the same structures differed by 4% on average. Three times as many shaken copies changed none of 15 defects in AlN, HfO₂ and PbTiO₃ by over 1 meV, but shakes can miss a lower form altogether. Only fluorites can have had such starts, and the method says if they did. ", "series": ["The 180° wall on (10-10), the zigzag inversion boundary IDB*, in AlN, a bulk crystal strained across its polar axis, by +4% in both directions, with c relaxed, as in a film, with a defect at (0.333, 0.667, 0) of the non-polar parent's cell, in a supercell of 216 sites, changing the defect", "The 180° wall on (10-10), the zigzag inversion boundary IDB*, in AlN, with B in place of Al, neutral, at (0.333, 0.667, 0) of the non-polar parent's cell, changing the biaxial strain"], "lab_check": "No measured barrier or binding energy was found, nor any directly measured wall energy, so those are unchecked. The main method met five of six marks on walls' structure and gap, which were set beforehand. At GaN's (10-10) wall one domain's Ga layers lie 7.5 pm along c from the other's N layers, against a measured 8 ± 1 (7% less), and the wall expands by 4.7 pm, against 0 ± 4, which is the miss (1.7% of the planes' spacing; Labat et al., doi:10.1021/acsnano.5b03857). That plane is lower than (11-20), as is seen. The gap there is unchanged within 0.4%, where luminescence suggests a fall of 0.55% (arXiv:1607.04036). That met its mark only barely, so small changes of a gap shouldn't be trusted. In GaN with 31% Sc, the steps between facing columns are 2% larger for the metals, and 15% smaller for N, than those imaged in a film that its authors modelled at that share (arXiv:2312.08645).", "doubts": ["Some of these results are doubtful; see the notes after them."], "frame": "The wall lies in the xy plane, with the domain A above it and B below, and a step moves it upwards, so that B grows. From the non-polar parent, A's cations are shifted against its anions towards +x, and B's towards −x, and at a 90° wall both towards +z as well. A row is a line of atoms along x.", "meanings": "The binding energy is how far the lowest of the wall's places lies below the defect deep in the domain that it prefers. It's about zero or negative for a defect that repels the wall. The highest climb is the largest rise from any place to a later one as the wall passes, where steps beyond those calculated are taken to have the clean barrier.", "binding_energy_eV": {"r²SCAN+rVV10": 0.058, "r²SCAN": 0.057, "PBEsol": 0.062, "LDA": 0.063, "HSE06": 0.061}, "energy_deep_in_B_less_that_deep_in_A_eV": {"r²SCAN+rVV10": 0.0, "r²SCAN": 0.0, "PBEsol": 0.0, "LDA": 0.0, "HSE06": 0.0}, "clean_wall's_barrier_eV": {"r²SCAN+rVV10": 2.007, "r²SCAN": 2.039, "PBEsol": 1.765, "LDA": 1.817, "HSE06": 1.975}, "barrier_of_the_step_through_the_defect_upwards_and_downwards_eV": {"r²SCAN+rVV10": [1.924, 1.952], "r²SCAN": [1.947, 1.966], "PBEsol": [1.7, 1.753], "LDA": [1.751, 1.811], "HSE06": [1.891, 1.922]}, "highest_climb_to_pass_the_defect_upwards_and_downwards_eV": {"r²SCAN+rVV10": [2.064, 2.065], "r²SCAN": [2.096, 2.096], "PBEsol": [1.827, 1.827], "LDA": [1.88, 1.881], "HSE06": [2.036, 2.036]}, "agreement": "The methods agree on the sign of the defect's binding energy to the wall, and span 10% of the largest value. The methods agree on the sign of the barrier of the step through the defect, as the mean of its two directions, less the clean wall's, and span 56% of the largest value. The methods agree on the sign of the highest climb to pass the defect, in the harder direction, less the clean wall's barrier, and span 10% of the largest value.", "as_the_wall_passes": {"states": ["defect deep in A", "wall 3.7 Å below the defect", "top of band 1", "wall 0.9 Å below the defect", "top of band 2", "wall 1.9 Å above the defect", "top of band 3", "wall 4.7 Å above the defect", "defect deep in B"], "energies_eV": {"r²SCAN+rVV10": [0.0, -0.005, 1.912, -0.03, 1.894, -0.058, 1.997, 0.0, 0.0], "r²SCAN": [0.0, -0.004, 1.944, -0.038, 1.909, -0.057, 2.031, 0.0, 0.0], "PBEsol": [0.0, -0.006, 1.669, -0.009, 1.691, -0.062, 1.753, -0.001, 0.0], "LDA": [0.0, -0.006, 1.718, -0.002, 1.748, -0.063, 1.805, -0.001, 0.0], "HSE06": [0.0, -0.005, 1.876, -0.031, 1.86, -0.062, 1.965, 0.0, 0.0]}}, "in_r²SCAN+rVV10": {"clean_wall_energy_mJ_per_m2": 208, "single_domain": {"lattice_Å": {"a": 3.228, "c": 4.846}, "tensile_stress_GPa": {"a": 16.4, "c": 0.0}, "change_of_polarisation_as_the_wall_passes_by_Berry_phases_µC_per_cm2": 232.2}, "deep_in_A": {"B in place of Al": {"distances_to_the_nearest_counter_ions_Å": [1.6, 1.73, 1.76, 1.76, 3.09], "Bader_charge": 2.12}, "furthest_move_of_a_host_atom": "N, by 0.22 Å"}, "deep_in_B": {"B in place of Al": {"distances_to_the_nearest_counter_ions_Å": [1.6, 1.73, 1.76, 1.76, 3.09], "Bader_charge": 2.12}, "furthest_move_of_a_host_atom": "N, by 0.23 Å"}, "at_the_lowest_of_the_wall's_places": {"B in place of Al": {"distances_to_the_nearest_counter_ions_Å": [1.6, 1.73, 1.73, 1.75, 3.1], "Bader_charge": 2.14}, "furthest_move_of_a_host_atom": "N, by 0.22 Å"}}, "from_the_last_filled_level_to_the_first_empty_one_on_the_k-mesh_deep_in_A_deep_in_B_and_at_the_lowest_place_eV": {"r²SCAN+rVV10": [4.77, 4.77, 4.76], "HSE06": [5.52, 5.52, 5.51], "with_the_walls_and_no_defect": {"r²SCAN+rVV10": 4.79, "HSE06": 5.54}}, "structure_in_r²SCAN+rVV10": {"about": "The atoms within 3.9 Å of the defect at the lowest of the wall's places, in Å from it.", "atoms": ["B 0.000 0.000 0.000", "N -1.597 0.000 -0.003", "N 0.537 1.434 0.810", "N 0.537 -1.434 0.810", "N 0.558 0.000 -1.659", "Al -2.220 1.602 0.906", "Al -2.220 -1.602 0.906", "Al -2.264 0.000 -1.850", "Al 2.486 1.564 0.872", "Al 2.486 -1.564 0.872", "Al 2.481 0.000 -1.806", "N 3.096 0.000 -0.002", "Al 0.101 1.606 -2.732", "Al 0.101 -1.606 -2.732", "Al 0.104 3.192 -0.017", "Al 0.104 -3.193 -0.017", "Al 0.657 1.574 2.806", "Al 0.657 -1.574 2.806", "N -1.797 1.618 -2.783", "N -1.797 -1.619 -2.783", "N -1.788 3.232 -0.006", "N -1.788 -3.232 -0.006", "N 0.188 0.000 3.771", "N 0.628 3.233 -1.863", "N 0.628 -3.233 -1.863"]}, "notes_on_the_results": {"doubts": ["Band 1 didn't fully converge, and the largest force at its top is 0.02 eV/Å."]}, "run_times": ["r²SCAN+rVV10 relaxation of the unit cell in our DFT code, with starts or steps proposed by the learned potential PET-MAD, and its Berry phases, 2 runs (4 atoms): 26 to 50 s each on 8 vCPUs (AMD EPYC).", "r²SCAN+rVV10 relaxations and elastic bands of a clean wall in our DFT code, with starts or steps proposed by the learned potential PET-MAD (36 atoms): 492 s on 8 vCPUs (AMD EPYC).", "r²SCAN+rVV10 single points in our DFT code, with a search for lower electronic states (36 atoms): 27 s on 8 vCPUs (AMD EPYC).", "r²SCAN+rVV10 relaxations and elastic bands of the clean wall in the defect's cell, in our DFT code, with starts or steps proposed by the learned potential PET-MAD (216 atoms): 2,561 s on 16 vCPUs (AMD EPYC).", "r²SCAN+rVV10 relaxations of the defect with the wall at one place, in our DFT code, with starts or steps proposed by the learned potential PET-MAD, 6 runs (216 atoms): 188 to 598 s each on 16 vCPUs (AMD EPYC, Intel Xeon).", "r²SCAN+rVV10 relaxations in our DFT code, where the defect's forms at the wall's places differed, from each other's: 5 s on 16 vCPUs (AMD EPYC).", "r²SCAN+rVV10 elastic bands of one step of the wall, in our DFT code, with starts or steps proposed by the learned potential PET-MAD, 3 runs (216 atoms): 1,200 to 1,674 s each on 16 vCPUs (AMD EPYC, Intel Xeon).", "r²SCAN+rVV10 single points in our DFT code, with a search for lower electronic states, 2 runs (216 atoms): 228 to 473 s each on 16 vCPUs (Intel Xeon, Intel Xeon 6975P-C).", "r²SCAN relaxation of the unit cell in our DFT code, with starts or steps proposed by the learned potential PET-MAD, and its Berry phases, 2 runs (4 atoms): 22 to 28 s each on 8 vCPUs (AMD EPYC).", "r²SCAN single points in our DFT code, with a search for lower electronic states, 2 runs (216 atoms): 159 to 503 s each on 16 vCPUs (AMD EPYC, AMD EPYC 9755).", "PBEsol relaxation of the unit cell in our DFT code, with starts or steps proposed by the learned potential PET-MAD, and its Berry phases, 2 runs (4 atoms): 20 to 32 s each on 8 vCPUs (AMD EPYC).", "PBEsol single points in our DFT code, with a search for lower electronic states, 2 runs (216 atoms): 376 to 442 s each on 16 vCPUs (Intel Xeon).", "LDA relaxation of the unit cell in our DFT code, with starts or steps proposed by the learned potential PET-MAD, and its Berry phases, 2 runs (4 atoms): 17 to 19 s each on 8 vCPUs (AMD EPYC).", "LDA single points in our DFT code, with a search for lower electronic states, 2 runs (216 atoms): 212 to 366 s each on 16 vCPUs (AMD EPYC 9755, Intel Xeon).", "HSE06 relaxation of the unit cell in our DFT code, with starts or steps proposed by the learned potential PET-MAD, 2 runs (4 atoms): 19 to 23 s each on 8 vCPUs (AMD EPYC).", "HSE06 single points in our DFT code, with a search for lower electronic states (216 atoms): 3,242 s on 16 vCPUs (Intel Xeon 6975P-C).", "HSE06 single points in our DFT code, with a search for lower electronic states (216 atoms): 105 s on one H100."]}